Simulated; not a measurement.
{"what": "the P 2p, Si 2p and O 1s XPS lines at a defect", "defect": "P in place of Si", "passivant": "H", "place": "3.7 Å into the Si from interface 1, Si(001) under SiO₂", "stack": "SiO₂ on Si(001)", "series": ["XPS lines: H beside an impurity on one Si site of Si (at Si102) in a stack of SiO₂ on Si(001), by the impurity"], "model": "The clean cell has 258 atoms and is 12.2 × 12.2 Å in the plane. It repeats 18 Å of Si and 12 Å of amorphous SiO₂, with no vacuum. In the plane the Si has r²SCAN's lattice constant (a = 5.444 Å). The film is one small, fully bonded network of about 2.3 g/cm³, which stands in for the glass. The channel's atoms with one, two and three bonds to O number 2, 6 and 2 at interface 1, and 4, 5 and 2 at interface 2. The cell is one of 48 networks that were annealed by switching bonds under a model of springs, with six H atoms on chosen sorts of site. The learned potential PET-MAD relaxed the lowest, and r²SCAN chose among eight for a low energy, a clean gap, a small field in the channel and a usual density. The cell was aged until 47 anneals and pushes with PET-MAD proposed nothing that r²SCAN put 0.01 eV lower. r²SCAN then relaxed its atoms and its period. A real interface has many local structures, and this is only one.", "method": "XPS binding energies by ΔSCF in VASP 6.6.1, with plane waves to 420 eV and PAW potentials, in the screened hybrid HSE06, the meta-GGA r²SCAN and the GGA PBEsol, each self-consistent. A binding energy is the total energy with one core electron taken from one atom, less the ground state's, with the atoms held. The valence electrons relax about the hole. The hole is spherical and has no spin, and the other core electrons are frozen, so there are no multiplets, spin–orbit splittings, satellites or widths. The structures were relaxed beforehand in our DFT code's HSE06. The runs have the one k-point (¼, ¼, ¼). The electron leaves the cell, and the hole's periodic images are removed by this study's own solution of Komsa and Pasquarello's model, with the layers' calculated optical permittivities. That leaves a lone hole at its nearest interface, with the thick layer on each side going on for ever, and with any layer of under 8.5 Å between them as it is. No layer has free carriers. The defect has the lowest form that a search found near its site, from starts that were built by rule or proposed by learned potentials. It's named as it was built, and its bonds show what it became. Only a few of the added and near atoms have a hole. Most near ones were picked for a bond to an added atom or for the largest change of their potential in our DFT code, so they aren't typical. Each charge has the spin that a search for lower electronic states found in our DFT code, and keeps it with the hole. Of the charges that stayed at the defect, those given are up to three that HSE06 has lowest as the Fermi level crosses the gap of Si, with the one at its top, and the neutral one of a bare O vacancy. None under −4 was tried, and those over +4 only for some impurities and added protons. The defect's own images are removed by that model too, with static permittivities, and its cell is lined up with the clean stack at the far atoms. The PAW files are H, O, P_GW and Si_GW. VASP's warning from BRMIX comes once, as a charged cell's run starts from neutral atoms' densities, and is harmless there. Where mixing didn't settle, a run went on by direct minimisation, and any error from FEXCP is that first try's.", "known_errors": "Against measurements, this study's HSE06 values (r²SCAN's at metals) were off on average by 0.32 eV (28.4%) in 55 shifts of atoms at interfaces or defects (with the right sign in 50 of the 51 of 0.3 eV or more), 0.33 eV (12.1%) in 16 shifts between layers (with the right sign in 16 of the 16 of 0.3 eV or more) and 0.42 eV (42% of a typical shift of 1 eV) in 38 lines counted from another element's or from a metal's Fermi level. Our marks are 25% with nine right signs in ten for each of the first two groups, and 0.5 eV for the third. By those, the first misses. Without GeO₂'s values, whose miss led us to change Ge's PAW file, the first group was 0.29 eV (26.6%) off, and the first misses. 49 more measured values have no calculated one. A measured peak's assignment to a bonding is itself often inferred, and some were measured on another shell, as Ga's and Ge's 3d. Of the shifts in the first two groups, Si's 36 were 0.20 eV (10.8%) off; O's 12 were 0.50 eV (32.1%) off. As a test of the frozen core, HSE06's shifts between gas molecules were set against all-electron ΔSCF in PySCF: P 2p was, on average over 2 shifts, 0.44 eV (8%) too large; Si 2p was, on average over 5 shifts, 0.26 eV (12%) too large; O 1s was, on average over 15 shifts, 0.02 eV (1%) off. In r²SCAN, a cell of twice the area moved six shifts in three clean stacks by up to 0.04 eV (4% of a shift of 1 eV), and a 4 × 4 mesh of k-points by up to 0.01. A shift between two layers includes this model's interface dipole. Its error can only be judged from the band offsets, which have the functional's own error too. In our DFT code's HSE06 its barrier for holes from Si into amorphous SiO₂, as a mean over its interfaces, is 0.74 eV (17%) under the median of 4 laboratories' measurements. Over this study's defects the size checks average 0.02, 0.03 and 0.07 eV at charges 0, ±1 and ±2 (about 9, 3 and 6% of the initial-state changes), though far-reaching forms have none. At ±3 and ±4, where few have one, the correction for the defect's images averages 0.4 eV (25%). No higher charge has one, so those are the least sure. ", "notes": ["No value is given where a run didn't converge or gave no result. That is so in HSE06 for Si116 in charge +2.", "No value is given where the hole pulls an empty level under the filled ones, and draws electrons into it, which sudden photoemission need not do. That is so in r²SCAN and PBEsol for Si116 in charge +2."], "conventions": "A shift is positive where the binding energy is higher, and counts from a layer's mean line in the clean stack: Si 2p from that of the Si and O 1s from that of the amorphous SiO₂. A mean line is that of the layer's regular inner atoms, with their mean initial state and the mean screening of up to three of them. A shift's initial-state part is that of the core's Kohn–Sham level in the ground state, and its final-state part is the rest, which comes from how the hole is screened. Each binding energy is calculated as a difference from the same line in a gas, and put on an absolute scale by the measured P 2p₃/₂ at 136.87 eV in PH₃ (as given in Perry, J. Am. Chem. Soc., 97, 4899, 1975, on an old scale that is probably about 0.2 eV low), Si 2p at 107.3 eV in SiH₄ (as given in Ozaki, arXiv:1607.05544, 2016) and O 1s at 539.9 eV in H₂O (as given in Huang, J. Chem. Theory Comput., 20, 7990, 2024). A shift uses no measured value. The valence edge of Si is its bulk's, at the layer's middle in the clean stack, in each functional's own bands, and a crystal's includes spin–orbit coupling. Its distance from this cell's last filled level is our DFT code's, with r²SCAN's for PBEsol. A measurement from the Fermi level is higher by that level's height over the edge. An IAO charge is an atom's charge in our DFT code's intrinsic atomic orbitals, in HSE06, without the hole. Atoms keep their numbers in the clean stack. A depth counts from the plane that divides two layers, which an interface's own atoms can lie on either side of. Both interfaces are Si(001) under SiO₂. Added atoms follow the last. A change is an atom's binding energy with the defect, less its own in the clean stack. Places in Å count from the defect's centre, with z across the layers.", "mean_lines_of_the_clean_stack": [{"line": "Si 2p", "layer": "Si", "inner_atoms": 90, "of_which_a_hole_counts_in_the_mean": 1, "shift_eV": "the zero", "Si 2p binding energy from the valence edge of Si, eV": {"HSE06": 99.15, "r²SCAN": 99.29, "PBEsol": 99.62}, "standard_deviation_of_their_initial_state_shifts_in_PBEsol_eV": 0.07, "slope_of_the_layer's_initial_state_shifts_along_z_in_PBEsol_eV_per_nm": 0.03, "part of the line that is screening by the other layers, in the continuum model, eV": 0.02}, {"line": "Si 2p", "layer": "amorphous SiO₂", "inner_atoms": 23, "of_which_a_hole_counts_in_the_mean": 3, "shift_eV": {"HSE06": 4.09, "r²SCAN": 4.21, "PBEsol": 3.82}, "Si 2p binding energy from the valence edge of Si, eV": {"HSE06": 103.24, "r²SCAN": 103.5, "PBEsol": 103.43}, "standard_deviation_of_their_initial_state_shifts_in_PBEsol_eV": 0.13, "slope_of_the_layer's_initial_state_shifts_along_z_in_PBEsol_eV_per_nm": 0.11, "part of the line that is screening by the other layers, in the continuum model, eV": -0.22}, {"line": "O 1s", "layer": "amorphous SiO₂", "inner_atoms": 42, "of_which_a_hole_counts_in_the_mean": 3, "shift_eV": "the zero", "O 1s binding energy from the valence edge of Si, eV": {"HSE06": 532.3, "r²SCAN": 532.63, "PBEsol": 532.79}, "standard_deviation_of_their_initial_state_shifts_in_PBEsol_eV": 0.1, "slope_of_the_layer's_initial_state_shifts_along_z_in_PBEsol_eV_per_nm": 0.11, "part of the line that is screening by the other layers, in the continuum model, eV": -0.22}], "the_same_atoms_in_the_clean_stack": [{"atom": "Si116", "place": "2.4 Å into the Si from interface 1", "bonds_angstrom": {"Si105": 2.35, "Si103": 2.351, "Si122": 2.359, "Si127": 2.363}, "iao_charge": -0.17, "Si 2p shift, eV": {"HSE06": -0.18, "r²SCAN": -0.19, "PBEsol": -0.19}, "parts_of_PBEsol's_shift_eV": {"initial_state": -0.27, "final_state": 0.08}}, {"atom": "Si114", "place": "2.3 Å into the Si from interface 1", "bonds_angstrom": {"Si121": 2.324, "Si104": 2.358, "Si102": 2.38, "Si125": 2.388}, "iao_charge": -0.07, "Si 2p shift, eV": {"HSE06": 0.06, "r²SCAN": 0.05, "PBEsol": 0.04}, "parts_of_PBEsol's_shift_eV": {"initial_state": -0.05, "final_state": 0.09}}, {"atom": "O182", "place": "0.6 Å into the Si from interface 1", "bonds_angstrom": {"Si122": 1.63, "Si123": 1.636}, "bond_angles_degrees": [144], "iao_charge": -0.89, "O 1s shift, eV": {"HSE06": -1.34, "r²SCAN": -1.34, "PBEsol": -1.31}, "parts_of_PBEsol's_shift_eV": {"initial_state": 0.09, "final_state": -1.4}}], "with_the_defect": [{"charge": "+2", "net_spin_moment_mu_B": 0, "Fermi levels at which our DFT code's HSE06 has it lowest of the charges that stayed at the defect, in eV over the valence edge of Si where that layer comes nearest, in a gap of 1.13 eV": [0.0], "place": "2.7 Å into the Si from interface 1", "new_bonds_angstrom": {"Si91–P259": 2.35, "Si94–P259": 2.36, "Si111–P259": 2.33, "Si114–P259": 2.35, "Si116–H260": 1.6, "Si122–H260": 1.6}, "broken_bonds_angstrom": {"Si116–Si122": 3.08}, "atoms_with_a_hole": [{"atom": "P259", "which": "added", "place": "3.7 Å into the Si from interface 1", "bonds_angstrom": {"Si111": 2.331, "Si91": 2.349, "Si114": 2.354, "Si94": 2.356}, "iao_charge": -0.01, "P 2p₃/₂ binding energy from the valence edge of Si, eV": {"HSE06": 130.52, "r²SCAN": 130.62, "PBEsol": 130.64}}, {"atom": "Si116", "which": "bonded to the added H", "place": "2.6 Å into the Si from interface 1", "bonds_angstrom": {"H260": 1.603, "Si103": 2.326, "Si105": 2.336, "Si127": 2.358}, "iao_charge": 0.14}, {"atom": "Si114", "which": "bonded to the added P", "place": "2.4 Å into the Si from interface 1", "bonds_angstrom": {"Si121": 2.339, "P259": 2.354, "Si104": 2.37, "Si125": 2.387}, "iao_charge": 0.02, "Si 2p shift, eV": {"HSE06": 1.3, "r²SCAN": 1.2, "PBEsol": 1.02}, "parts_of_PBEsol's_shift_eV": {"initial_state": 1.08, "final_state": -0.06}, "change_eV": {"HSE06": 1.24, "r²SCAN": 1.15, "PBEsol": 0.98}, "parts_of_PBEsol's_change_eV": {"final_state": -0.15}}, {"atom": "O182", "which": "3.5 Å from the defect's centre", "place": "0.7 Å into the Si from interface 1", "bonds_angstrom": {"Si122": 1.59, "Si123": 1.659}, "bond_angles_degrees": [152], "iao_charge": -0.88, "O 1s shift, eV": {"HSE06": 0.05, "r²SCAN": -0.02, "PBEsol": -0.16}, "parts_of_PBEsol's_shift_eV": {"initial_state": 1.27, "final_state": -1.43}, "change_eV": {"HSE06": 1.39, "r²SCAN": 1.31, "PBEsol": 1.15}, "parts_of_PBEsol's_change_eV": {"initial_state": 1.18, "final_state": -0.03}}], "near_atoms_angstrom": {"H260": [1.25, 1.04], "P259": [-1.25, -1.04], "Si111": [-1.9, 0.55, 0.22], "Si122": [-0.32, 1.29, 1.72], "Si94": [0.65, -0.59, -2.44], "Si105": [2.54, 0.0, -1.16], "Si116": [2.18, 1.96, 0.06], "O183": [0.05, 0.42, 3.02], "Si114": [-0.41, -3.03, 0.32], "Si125": [1.37, -2.32, 1.73], "O182": [-0.55, 2.84, 1.99], "Si115": [3.08, -1.78, 0.24], "Si131": [1.22, -0.66, 3.45], "Si103": [1.24, 3.69, -1.18], "Si91": [-2.91, -1.83, -2.46], "O231": [2.58, 0.18, 3.64], "Si127": [3.64, 3.06, 1.54], "Si109": [-4.69, -2.43, -1.05], "O239": [3.99, 2.22, 2.89]}, "PBEsol's initial-state changes of the near atoms' lines, with no hole, eV": {"Si111 2p": 1.49, "Si122 2p": 1.51, "Si94 2p": 1.2, "Si105 2p": 0.77, "Si116 2p": 1.48, "O183 1s": 1.19, "Si125 2p": 0.75, "O182 1s": 1.18, "Si115 2p": 0.66, "Si131 2p": 0.85, "Si103 2p": 0.69, "Si91 2p": 1.12, "O231 1s": 0.75, "Si127 2p": 0.67, "Si109 2p": 0.61, "O239 1s": 0.65}}, {"charge": "0", "net_spin_moment_mu_B": 0, "place": "3.2 Å into the Si from interface 1", "new_bonds_angstrom": {"Si91–P259": 2.22, "Si94–P259": 2.28, "Si111–P259": 2.26, "Si114–H260": 1.48}, "atoms_with_a_hole": [{"atom": "P259", "which": "added", "place": "3.9 Å into the Si from interface 1", "bonds_angstrom": {"Si91": 2.222, "Si111": 2.262, "Si94": 2.278}, "bond_angles_degrees": [107, 112, 114], "iao_charge": -0.27, "P 2p₃/₂ binding energy from the valence edge of Si, eV": {"HSE06": 128.2, "r²SCAN": 128.4, "PBEsol": 128.7}}, {"atom": "Si116", "which": "4.4 Å from the defect's centre", "place": "2.4 Å into the Si from interface 1", "bonds_angstrom": {"Si105": 2.337, "Si122": 2.341, "Si103": 2.343, "Si127": 2.374}, "iao_charge": -0.17, "Si 2p shift, eV": {"HSE06": -0.2, "PBEsol": -0.2}, "parts_of_PBEsol's_shift_eV": {"initial_state": -0.3, "final_state": 0.1}, "change_eV": {"HSE06": -0.02, "r²SCAN": -0.02, "PBEsol": -0.02}, "parts_of_PBEsol's_change_eV": {"initial_state": -0.02, "final_state": 0.0}}, {"atom": "Si114", "which": "bonded to the added H", "place": "1.9 Å into the Si from interface 1", "bonds_angstrom": {"H260": 1.477, "Si125": 2.333, "Si121": 2.334, "Si104": 2.341}, "iao_charge": 0.01, "Si 2p shift, eV": {"HSE06": -0.18, "r²SCAN": -0.17}, "parts_of_PBEsol's_shift_eV": {"initial_state": -0.42}, "change_eV": {"HSE06": -0.24, "r²SCAN": -0.22, "PBEsol": -0.25}, "parts_of_PBEsol's_change_eV": {"initial_state": -0.37, "final_state": 0.12}}, {"atom": "O182", "which": "5.0 Å from the defect's centre", "place": "0.7 Å into the Si from interface 1", "bonds_angstrom": {"Si122": 1.637, "Si123": 1.639}, "bond_angles_degrees": [145], "iao_charge": -0.89, "O 1s shift, eV": {"HSE06": -1.32, "r²SCAN": -1.31, "PBEsol": -1.29}, "parts_of_PBEsol's_shift_eV": {"initial_state": 0.13, "final_state": -1.42}, "change_eV": {"HSE06": 0.02, "r²SCAN": 0.02, "PBEsol": 0.02}, "parts_of_PBEsol's_change_eV": {"initial_state": 0.04, "final_state": -0.02}}], "near_atoms_angstrom": {"P259": [-0.65, 0.48, -0.77], "H260": [0.65, -0.48, 0.76], "Si114": [0.72, -1.85, 1.32], "Si94": [1.22, 1.05, -1.94], "Si111": [-1.14, 2.22, 0.6], "Si91": [-2.32, -0.1, -2.11], "Si121": [-1.4, -2.12, 2.24], "O189": [-1.63, -0.66, 2.9], "Si105": [3.1, 1.57, -0.58], "Si122": [0.66, 2.89, 1.94], "Si104": [0.93, -3.4, -0.42], "Si125": [2.51, -1.01, 2.56], "O183": [0.92, 1.86, 3.21], "Si115": [3.8, -0.22, 0.76], "Si109": [-3.99, -0.78, -0.62], "Si81": [-1.63, -2.0, -3.29], "Si116": [2.61, 3.42, 0.76], "Si101": [-1.73, 4.07, -0.73], "Si131": [2.04, 0.89, 3.89], "Si90": [-2.98, 1.69, -3.43], "O182": [0.05, 4.31, 2.49]}, "PBEsol's initial-state changes of the near atoms' lines, with no hole, eV": {"Si114 2p": -0.37, "Si94 2p": 0.33, "Si111 2p": 0.23, "Si91 2p": 0.1, "Si121 2p": 0.0, "O189 1s": -0.03, "Si105 2p": 0.15, "Si122 2p": 0.06, "Si104 2p": -0.01, "Si125 2p": -0.07, "O183 1s": 0.04, "Si115 2p": 0.02, "Si109 2p": 0.01, "Si81 2p": 0.04, "Si101 2p": -0.06, "Si131 2p": -0.03, "Si90 2p": -0.15}}], "agreement_of_the_functionals_on_the_changes": {"margin": 0.1, "all methods": {"on_each_atom's_sign": {"agree": 3, "disagree": 0, "too_close_to_tell": 2}, "on_each_pair's_order": {"agree": 9, "disagree": 0, "too_close_to_tell": 1}}, "r²SCAN against HSE06": {"on_each_atom's_sign": {"agree": 3, "disagree": 0, "too_close_to_tell": 2}, "on_each_pair's_order": {"agree": 9, "disagree": 0, "too_close_to_tell": 1}, "mean_difference": -0.03, "mean_absolute_difference_as_percent_of_the_mean_size": 6.5, "mean_absolute_difference_in_changes_between_atoms_as_percent_of_their_mean_size": 6.6}, "PBEsol against HSE06": {"on_each_atom's_sign": {"agree": 3, "disagree": 0, "too_close_to_tell": 2}, "on_each_pair's_order": {"agree": 9, "disagree": 0, "too_close_to_tell": 1}, "mean_difference": -0.102, "mean_absolute_difference_as_percent_of_the_mean_size": 17.5, "mean_absolute_difference_in_changes_between_atoms_as_percent_of_their_mean_size": 16.8}}, "median minutes for one hole on 32 CPUs, with each functional starting from the last one's orbitals": {"PBEsol": 4.6, "r²SCAN": 5.5, "HSE06": 21.1}, "run_times": ["single points of the ground state in VASP, in PBEsol, then r²SCAN, then HSE06, 3 runs (258 to 259 atoms): 2,171 to 2,576 s each on 32 vCPUs (AMD EPYC, Intel Xeon).", "single points with a core hole in VASP, in PBEsol, then r²SCAN, then HSE06, 18 runs (258 to 259 atoms): 1,519 to 14,932 s each on 32 vCPUs (AMD EPYC, Intel Xeon)."]}